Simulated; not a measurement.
{"formula": "Mn3Ni9Ga4", "space_group": "P4/mmm", "property": "magnetic ground state among collinear orders", "method": {"name": "r²SCAN", "program": "dft", "known_error": "On metals of V to Ni other than oxides and halides in our tests, it told rightly whether a magnet has a net moment or is an antiferromagnet in 82 of 96, made strong magnets' net moments 14% too large on average, and gave moments to 13 of 22 that have no magnetic order. Its competing phases and elements may have used any of our builds. Put on one zero, their energies agreed within 0.13 meV per atom in nine of ten, but about one magnetic run in fifty ended in another state."}, "notes": ["The moments are spins alone, and a site's is that within a sphere whose radius is about 0.4 of its atom's shortest bond.", "A label such as Mn1 counts that element's sites, in the structure's order.", "The polarisation is averaged over about 0.1 eV.", "Moments that are too large can reverse the polarisation's sign, as they do in iron.", "In our tests r²SCAN made most magnetic metals' net moments too large, a few by over half. A weak moment can be several times too large, and even a large one may not be real."], "caution": "Some of these results are doubtful; see the notes after them.", "structure": {"cell": {"a": 5.39, "c": 6.478}, "sites": [["Mn", "1a", 0, 0, 0], ["Mn", "2e", 0, 0.5, 0.5], ["Ni", "1c", 0.5, 0.5, 0], ["Ni", "8r", 0.2544, 0.2544, 0.2476], ["Ga", "1b", 0, 0, 0.5], ["Ga", "1d", 0.5, 0.5, 0.5], ["Ga", "2f", 0, 0.5, 0]], "relaxed_in": "r²SCAN", "starting_structure": "a calculated one from the Materials Project"}, "values": {"magnetic_order": "ferromagnetic", "kind_of_order_is_decided_in_this_method": true, "net_moment_μB_per_formula_unit": 15.28, "magnetisation_T": 0.95, "site_moments_μB": {"Mn1": 3.62, "Mn2": 3.62, "Ni1": 0.55, "Ni2": 0.53, "Ga1": -0.05, "Ga2": -0.05}, "spin_polarisation_at_fermi_level_percent": 0, "list_of_orders": [{"order": "parallel spins", "energy_meV_per_magnetic_atom": 0}, {"order": "spins opposed in none of the Mn2–Mn2 pairs at 3.81 Å, half of the Mn1–Mn2 pairs at 4.22 Å and all of the Mn1–Mn1 pairs at 6.50 Å", "energy_meV_per_magnetic_atom": 24}, {"order": "spins opposed in none of the Mn2–Mn2 pairs at 3.81 Å, all of the Mn1–Mn2 pairs at 4.22 Å and none of the Mn1–Mn1 pairs at 6.50 Å", "energy_meV_per_magnetic_atom": 36}, {"order": "spins opposed in all of the Mn2–Mn2 pairs at 3.81 Å, half of the Mn1–Mn2 pairs at 4.22 Å and none of the Mn1–Mn1 pairs at 6.50 Å", "energy_meV_per_magnetic_atom": 44}]}, "ground_state": {"method": "r²SCAN", "program": "dft", "energy_above_hull_meV_per_atom": 7}, "notes_on_the_results": {"notes": ["By their coarse meshes of k-points, the list's energies can be several meV off.", "This is the lowest state found from eight collinear starts. The list's distances and energies, per Mn or Ni atom, are from rougher runs with fewer k-points, on the structure relaxed from parallel spins. With the two compared states relaxed and with the full k-points, the best other state lies 24 meV per Mn or Ni atom higher. The list leaves out further states, from +41 up."]}}